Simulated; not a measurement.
{"formula": "MnPd14Cu", "space_group": "P4/mmm", "property": "relaxed structure and formation energy", "method": {"name": "r²SCAN", "program": "dft", "known_error": "On magnetic metals in our tests, it missed measured formation enthalpies by 0.08 eV per atom and volumes by 2% on average. Its competing phases and elements may have used any of our builds. Put on one zero, their energies agreed within 0.13 meV per atom in nine of ten, but about one magnetic run in fifty ended in another state."}, "notes": ["A learned potential took the relaxation's first steps, and DFT finished it. No distortion of lower symmetry was looked for, except any that an order of spins or orbitals brings, so the crystal may be unstable against one.", "The hull is built from a list of measured and predicted phases of these elements, in the same method. Most of those were relaxed by a learned potential and then loosely by DFT, which in a few left the potential's cell as it was.", "In our tests the cohesive energies of 22 transition metals missed by 0.4 eV per atom on average, and a compound carries its elements' errors in proportion.", "The states at the Fermi level are averaged over about 0.1 eV.", "A label such as Pd1 counts that element's sites, in the structure's order.", "The formation energy is relative to antiferromagnetic δ-Mn (lower in r²SCAN than its usual form), fcc Pd (ferromagnetic in r²SCAN, unlike the real metal; the moments lower that metal by about 10 meV per Pd atom) and fcc Cu.", "Our list of phases has no other structure of this formula, so none was compared.", "r²SCAN can give a metal moments that are too large, or that the real one lacks, and can choose the wrong order."], "structure": {"cell": {"a": 5.492, "c": 7.814}, "sites": [["Mn", "1a", 0, 0, 0], ["Pd", "1b", 0, 0, 0.5], ["Pd", "1d", 0.5, 0.5, 0.5], ["Pd", "2e", 0, 0.5, 0.5], ["Pd", "2f", 0, 0.5, 0], ["Pd", "8r", 0.2508, 0.2508, 0.2442], ["Cu", "1c", 0.5, 0.5, 0]], "relaxed_in": "r²SCAN", "before_relaxation": {"source": "a calculated one from the Alexandria database", "space_group": "P4/mmm", "cell": {"a": 5.558, "c": 7.881}, "sites": [["Mn", "1a", 0, 0, 0], ["Pd", "1b", 0, 0, 0.5], ["Pd", "1d", 0.5, 0.5, 0.5], ["Pd", "2e", 0, 0.5, 0.5], ["Pd", "2f", 0, 0.5, 0], ["Pd", "8r", 0.2503, 0.2503, 0.2442], ["Cu", "1c", 0.5, 0.5, 0]]}}, "values": {"formation_energy_eV_per_atom": -0.113, "energy_above_hull_meV_per_atom": 2, "cohesive_energy_eV_per_atom": 4.15, "band_gap_eV": 0.0, "states_at_fermi_level_per_eV_per_atom": 1.04, "unenhanced_sommerfeld_coefficient_mJ_per_K2_per_mol_of_atoms": 2.44, "density_g_per_cm3": 11.33, "volume_Å3_per_atom": 14.73, "magnetic_order": "ferromagnetic", "kind_of_order_is_decided_in_this_method": true, "net_moment_μB_per_formula_unit": 8.27, "dimensions_of_bonding": 3, "is_polar": false, "nearest_neighbours_Å": {"Pd–Cu": 2.72, "Pd–Pd": 2.72, "Mn–Pd": 2.73}, "neighbours": {"Mn": "12 Pd (8 at 2.73 and 4 at 2.75 Å) [cuboctahedron]", "Pd1, Pd2 and Pd3": "12 Pd at 2.75 to 2.79 Å [cuboctahedron]", "Pd4": "8 Pd at 2.72 Å, 2 Mn at 2.75 Å and 2 Cu at 2.75 Å [cuboctahedron]", "Pd5": "1 Cu at 2.72 Å, 10 Pd at 2.72 to 2.79 Å and 1 Mn at 2.73 Å [cuboctahedron]", "Cu": "12 Pd (8 at 2.72 and 4 at 2.75 Å) [cuboctahedron]"}, "shortest_distances_of_other_pairs_Å": {"Mn–Cu": 3.88}, "lowest_mixture_of_other_formulas": [{"formula": "MnPd10", "space_group": "C2/m", "share_of_atoms": 0.688, "formation_energy_eV_per_atom": -0.144, "structure_is_by_analogy": true}, {"formula": "Pd", "share_of_atoms": 0.188}, {"formula": "PdCu", "space_group": "Pm-3m", "share_of_atoms": 0.125, "formation_energy_eV_per_atom": -0.124, "structure_is_from": "the Materials Project"}], "energy_above_that_mixture_meV_per_atom": 2}, "notes_on_the_results": {"notes": ["The relaxed crystal is itself among the listed phases, one from Alexandria."]}, "run_times": {"relaxation_and_ground_state": ["The learned potential PET-OMat, first guess at the structure, which DFT may not use (16 atoms): 11 s on 4 vCPUs (Intel Xeon).", "r²SCAN single point, 10 runs (spin-polarised): from 28 s (16 atoms, 36 k-points) to 4.4 min (64 atoms, 50 k-points, light settings) on 4 vCPUs (Intel Xeon), summing to 19 min.", "r²SCAN single point, 5 runs (spin-polarised): from 15 s (16 atoms, 245 k-points, light settings) to 9.5 min (64 atoms, 288 k-points) on 16 vCPUs, summing to 11 min.", "r²SCAN single point, 2 runs (spin-polarised): 4 s (16 atoms, 864 k-points) and 6 s (32 atoms, 324 k-points) on one H100 GPU.", "r²SCAN relaxation, 2 runs (spin-polarised): 15 s (16 atoms, 150 k-points, 5 steps) and 7.3 min (64 atoms, 288 k-points, 4 steps) on 16 vCPUs.", "r²SCAN relaxation (32 atoms, 324 k-points, spin-polarised, 4 steps): 8 s on one H100 GPU.", "r²SCAN single point with band energies (16 atoms, 1,152 k-points, bands at 100 k-points, spin-polarised): 70 s on 16 vCPUs (AMD EPYC).", "Together these used 6.5 vCPU-hours and 19 s of an H100."]}}